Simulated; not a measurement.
{"formula": "CuAl3As2Se2", "space_group": "P-4m2", "property": "point defect", "of": {"defect": "Cu vacancy"}, "method": {"name": "r²SCAN supercell at one k-point, searched from several starting structures in PBEsol, corrected for its size, and set against HSE06's band edges", "program": "VASP 6.6.1, with our DFT code for the band edges and the permittivity, and pydefect 0.10.1 for the correction", "known_error": "This sort of defect wasn't checked systematically, but donors' levels deeper than 0.1 eV were 0.4 eV from measured ones on average, and anion vacancies' 0.6 eV; formation energies were 0.5 eV off for Schottky and Frenkel pairs, nearly all in halides, and a like calculation of neutral oxygen vacancies was 0.8 eV off."}, "notes": ["Charges from +1 to −1 were calculated, in a supercell of 64 atoms whose images lie 11.2 Å apart. There, at one mean-value k-point, away from Γ, VASP relaxed six defect structures with PBEsol, and then, with r²SCAN, the best at each charge that the defect held. A relaxation stops, often at its first step in the second functional, once it is predicted to gain under 4 meV more in the first or 8 meV in the second, and that gain is counted. One that runs out of steps may have up to 50 meV left. The size correction (after Kumagai and Oba) uses a static permittivity of 9.4 to 9.7 by axis.", "The remaining notes are on the crystal's structure and ground state.", "r²SCAN puts Cu's and Ag's filled d levels too high, so such a compound's gap is typically 0.6 to 1.1 eV too narrow, and can close."], "values": {"host_band_gap_eV": 2.03, "stable_charges": [0, -1], "transition_levels": [{"charges": "0/-1", "above_valence_band_eV": 0.14, "below_conduction_band_eV": 1.89, "kind": "shallow acceptor"}], "formation_energy_with_fermi_level_at_valence_band_top_eV": {"0": 0.9, "-1": 1.04}, "formation_energy_with_fermi_level_in_mid_gap_eV": 0.03, "growth_for_these_energies": {"favours_the_defect": "most", "chemical_potentials_from_elements_at_0_K_eV": {"Cu": -0.07}, "in_equilibrium_with": ["the phases into which the crystal would decompose, in its place", "solid AlAs from the Materials Project", "solid CuAlSe₂ from the Materials Project", "solid CuAs₁₀ (structure by analogy)", "solid CuAl₅Se₈ (structure by analogy)"]}, "opposite_growth": {"chemical_potentials_from_elements_at_0_K_eV": {"Cu": 0.0}, "in_equilibrium_with": ["the phases into which the crystal would decompose, in its place", "elemental Cu"], "adds_to_formation_energy_eV": 0.07}}, "structure": {"cell": {"a": 3.972, "c": 11.271}, "sites": [["Cu", "1a", 0, 0, 0], ["Al", "1d", 0, 0, 0.5], ["Al", "2f", 0.5, 0.5, 0.2469], ["As", "2g", 0, 0.5, 0.3728], ["Se", "2g", 0, 0.5, 0.8779]], "relaxed_in": "r²SCAN", "starting_structure": "a calculated one, made by putting other elements into a structure from the Materials Project or the Crystallography Open Database and relaxing it with the learned potential PET-OMat"}, "ground_state": {"method": "r²SCAN", "program": "our DFT code", "energy_above_hull_meV_per_atom": 10, "magnetic_order": "none"}, "notes_on_the_results": {"notes": ["Aligned by the mean electrostatic potential, HSE06's valence-band top lies 0.62 eV below r²SCAN's, and its conduction-band bottom 0.02 eV above r²SCAN's, whose gap is 1.39 eV with the supercell's settings. Unless it is said below, a deep level stays put while those edges move, so its depth changes by that edge's shift.", "The level (0/−1) is shallow: no deeper state of its hole was found by a search that began in PBEsol, and a hydrogen-like model with a calculated band mass of 0.93 free-electron masses binds it by roughly 0.14 eV.", "At a charge of −1, its 4 nearest Se (at first 2.42 Å away) move about 0.05 Å inwards.", "These energies put the crystal 10 meV per atom above its competing phases of other formulas, which is within the functional's error, so it is taken as level with them, which narrows the chemical potentials' range or fixes them.", "With the Fermi level less than 0.99 eV below the conduction-band bottom its energy is below zero, so it would form until it had pushed the Fermi level back."]}, "run_times": {"this_property": ["Our DFT code, r²SCAN single point (8 atoms, 50 k-points): 8 s on 4 vCPUs (AMD EPYC).", "Our DFT code, HSE06 single point with band energies (8 atoms, 147 k-points, bands at 3 k-points): 88 s on 16 vCPUs (AMD EPYC).", "Our DFT code, r²SCAN single point with band energies (8 atoms, 150 k-points, bands at 4 k-points): 13 s on 4 vCPUs (AMD EPYC).", "Our DFT code, r²SCAN DFPT Γ-point phonons, permittivity and Born charges with their ground state (8 atoms, 128 k-points, further k-points of its own for the field's response): 41 s on 16 vCPUs (AMD EPYC).", "pydefect, finite-size charge corrections, 5 runs: 2 s each on 4 vCPUs (AMD EPYC), summing to 10 s.", "Its runs, timed or not, include those on the perfect crystal, and any on an element, but not those behind its hull of competing phases."]}}